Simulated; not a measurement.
{"formula": "Ba2LuCmO6", "space_group": "Fm-3m", "property": "magnetic ground state among collinear orders", "method": {"name": "r²SCAN", "program": "dft", "known_error": "On compounds of Ce, Yb and the actinides in our tests, it told rightly whether a magnet has a net moment or is an antiferromagnet in 29 of 41, and gave moments to 30 of 43 that have no magnetic order."}, "notes": ["The moments are spins alone, and a site's is that within a sphere whose radius is about 0.4 of its atom's shortest bond.", "The values with spin–orbit coupling rest on a further run, with no atom moved and the spins started along c. All the others leave it out.", "The polarisation is averaged over about 0.1 eV.", "Nearly all the compounds of Cm from which the hull is built are copies of like elements' compounds, so a missing competing phase is likelier than usual.", "A partly filled 5f shell has several states in r²SCAN, and a calculation can end in one that is up to 0.1 eV per atom above the lowest, with another gap and another ranking of the magnetic orders.", "The moments on curium are the spins alone, without the orbital moment, which opposes the spin and is usually as large or larger. The real moments on curium, and their order, may be quite different, or they may vanish.", "r²SCAN can choose the wrong magnetic order in a metal."], "caution": "Some of these results are doubtful; see the notes after them.", "values": {"magnetic_order": "ferromagnetic", "kind_of_order_is_decided_in_this_method": false, "net_moment_μB_per_formula_unit": 5.0, "magnetisation_T": 0.36, "site_moments_μB": {"Lu": -0.06, "Cm": 5.18, "O": -0.12}, "spin_polarisation_at_fermi_level_percent": 100, "whole_band_gap_of_the_insulating_spin_eV": 3.48, "with_spin_orbit": {"sizes_of_spin_moments_μB": {"Cm": 4.89}, "net_spin_moment_μB_per_formula_unit": 4.85}, "without_it_on_the_same_k_points": {"sizes_of_spin_moments_μB": {"Cm": 5.18}, "net_spin_moment_μB_per_formula_unit": 5.0}, "list_of_orders": [{"order": "parallel spins", "energy_meV_per_magnetic_atom": 0}, {"order": "spins opposed in 2/3 of the Cm–Cm pairs at 6.10 Å", "energy_meV_per_magnetic_atom": 20}, {"order": "spins opposed in 1/4 of the Cm–Cm pairs at 6.10 Å", "energy_meV_per_magnetic_atom": 66}, {"order": "spins opposed in half of the Cm–Cm pairs at 6.10 Å", "energy_meV_per_magnetic_atom": 176}]}, "structure": {"cell": {"a": 8.626}, "sites": [["Ba", "8c", 0.25, 0.25, 0.25], ["Lu", "4a", 0, 0, 0], ["Cm", "4b", 0.5, 0.5, 0.5], ["O", "24e", 0.251, 0, 0]], "relaxed_in": "r²SCAN", "starting_structure": "a guess, made by putting other elements into another crystal's structure, with its cell estimated from like compounds, by learned potentials and a fit to DFT's volumes"}, "ground_state": {"method": "r²SCAN", "program": "dft", "energy_above_hull_meV_per_atom": 10}, "notes_on_the_results": {"notes": ["By their coarse meshes of k-points, the list's energies can be several meV off.", "The magnetic order is undecided, since the lowest states are too close to rank with confidence. One of them has opposed spins and no net moment, and the values are for another.", "This is the lowest state found from eight collinear starts. The list's distances and energies, per Cm, are from rougher runs with fewer k-points, on the structure relaxed from parallel spins. With the two compared states relaxed and with the full k-points, the best other state lies 3.5 meV per Cm higher.", "It is a half-metal, with its gap in the minority spin. r²SCAN puts the filled 5f levels of curium too high and the empty ones too low, which can close a gap, and then makes its magnetic order and spin polarisation unreliable. Such salts are usually insulators, so the real crystal may well have a gap."]}}